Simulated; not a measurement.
{"series": "Core levels after adsorption of pyrrole on the metals, nitrides and oxides that meet in selective deposition", "what_changes": "the surface", "about": "These values are gathered from the members' own records, and the series may have further members that aren't given here. A pair of members is compared in the methods that have both. The methods disagree on it if two put it in opposite orders, each by more than any stated margin, and it's otherwise too close to tell if one is within that margin. Signs are counted likewise. A percentage is null where the mean size is within the margin. Agreement between methods doesn't show that they're right.", "quantities": [{"quantity": "N 1s binding energy from the Fermi level, in eV", "methods_and_checks": ["Plane-wave PAW DFT in VASP 6.6.1, as the difference of total energies with and without a core hole, corrected on a surface for the hole's periodic images. Each functional takes the same structure, which r²SCAN+rVV10 in our DFT code relaxed, mostly from a learned potential's proposal. Each element's binding energies are tied to one measured line, so the functionals' agreement on their size shows little, and it's their changes between members that test them. The runs have a frozen core, and on our test molecules r²SCAN's 2p shifts of Al, Si, P and S were on average 6 to 7% larger than all-electron PySCF's, by up to 0.6 eV, and some metals' were off by as large a share or more. A small shift whose initial- and final-state parts nearly cancel can be off by a larger one. A member with unlike atoms of an element gives the sort that its note names. Unless the quantity names an element, that atom can be of another element from one member to the next, as the one that binds comes first. Outside metals each face has its own zero, its vacuum level, so a change of binding energy between faces includes that of their potentials, and spectra wouldn't show it as it stands. Members can differ in their site and coverage, and their own records have the known errors."], "members": [{"member": "bare Cu(111)", "note": "1s of N in pyrrole (which has no bond to the surface), bonded to H and 2 C; its own record has a doubt; its sort is unchecked against measurements", "r²SCAN": 400.51, "RPBE": 400.44, "PBEsol": 400.44}, {"member": "bare Co(0001)", "note": "1s of N in pyrrole, bonded to H and 2 C, and to Co of the surface; its sort is unchecked against measurements", "r²SCAN": 400.04, "RPBE": 400.09, "PBEsol": 400.18}, {"member": "bare Mo(110)", "note": "1s of N in pyrrole, bonded to H and 2 C, and to Mo of the surface; its sort is unchecked against measurements", "r²SCAN": 399.78, "RPBE": 399.81, "PBEsol": 399.93}, {"member": "bare W(110)", "note": "1s of N in pyrrole, bonded to H and 2 C, and to W of the surface; its sort is unchecked against measurements", "r²SCAN": 399.84, "RPBE": 399.89, "PBEsol": 400.0}], "agreement": {"margin": 0.1, "all methods": {"on_each_member's_sign": {"agree": 4, "disagree": 0}, "on_each_pair's_order": {"agree": 5, "disagree": 0, "too_close_to_tell": 1}}, "RPBE against r²SCAN": {"on_each_member's_sign": {"agree": 4, "disagree": 0}, "on_each_pair's_order": {"agree": 5, "disagree": 0, "too_close_to_tell": 1}, "mean_difference": 0.015, "mean_absolute_difference_as_percent_of_the_mean_size": 0.0, "mean_absolute_difference_in_changes_between_members_as_percent_of_their_mean_size": 15.9}, "PBEsol against r²SCAN": {"on_each_member's_sign": {"agree": 4, "disagree": 0}, "on_each_pair's_order": {"agree": 5, "disagree": 0, "too_close_to_tell": 1}, "mean_difference": 0.095, "mean_absolute_difference_as_percent_of_the_mean_size": 0.0, "mean_absolute_difference_in_changes_between_members_as_percent_of_their_mean_size": 29.3}}}, {"quantity": "shift from free pyrrole's N bonded to H and 2 C, in eV", "methods_and_checks": ["Plane-wave PAW DFT in VASP 6.6.1, as the difference of total energies with and without a core hole, corrected on a surface for the hole's periodic images. Each functional takes the same structure, which r²SCAN+rVV10 in our DFT code relaxed, mostly from a learned potential's proposal. Each element's binding energies are tied to one measured line, so the functionals' agreement on their size shows little, and it's their changes between members that test them. The runs have a frozen core, and on our test molecules r²SCAN's 2p shifts of Al, Si, P and S were on average 6 to 7% larger than all-electron PySCF's, by up to 0.6 eV, and some metals' were off by as large a share or more. A small shift whose initial- and final-state parts nearly cancel can be off by a larger one. A member with unlike atoms of an element gives the sort that its note names. Unless the quantity names an element, that atom can be of another element from one member to the next, as the one that binds comes first. Outside metals each face has its own zero, its vacuum level, so a change of binding energy between faces includes that of their potentials, and spectra wouldn't show it as it stands. Members can differ in their site and coverage, and their own records have the known errors."], "members": [{"member": "bare Cu(111)", "note": "1s of N in pyrrole (which has no bond to the surface), bonded to H and 2 C; counted from free pyrrole's N bonded to H and 2 C; its own record has a doubt; its sort is unchecked against measurements", "r²SCAN": -0.82, "RPBE": -1.04, "PBEsol": -0.88}, {"member": "bare Co(0001)", "note": "1s of N in pyrrole, bonded to H and 2 C, and to Co of the surface; counted from free pyrrole's N bonded to H and 2 C; its sort is unchecked against measurements", "r²SCAN": -1.12, "RPBE": -1.21, "PBEsol": -0.96}, {"member": "bare Mo(110)", "note": "1s of N in pyrrole, bonded to H and 2 C, and to Mo of the surface; counted from free pyrrole's N bonded to H and 2 C; its sort is unchecked against measurements", "r²SCAN": -1.76, "RPBE": -1.83, "PBEsol": -1.58}, {"member": "bare W(110)", "note": "1s of N in pyrrole, bonded to H and 2 C, and to W of the surface; counted from free pyrrole's N bonded to H and 2 C; its sort is unchecked against measurements", "r²SCAN": -1.42, "RPBE": -1.52, "PBEsol": -1.32}, {"member": "hydroxylated monoclinic HfO₂(-111), with 2.3 terminal OH and 2.3 bridging OH per nm²", "note": "1s of N in pyrrole, bonded to H and 2 C; counted from free pyrrole's N bonded to H and 2 C; its sort is unchecked against measurements", "r²SCAN": -1.05, "HSE06": -1.02, "PBEsol": -1.12}, {"member": "amorphous SiO₂ with 4.1 OH per nm²", "note": "1s of N in pyrrole (which has no bond to the surface), bonded to H and 2 C; counted from free pyrrole's N bonded to H and 2 C; its sort is unchecked against measurements", "r²SCAN": -0.6, "HSE06": -0.6, "PBEsol": -0.67}, {"member": "α-cristobalite SiO₂(101) with 4.9 single silanols per nm²", "note": "1s of N in pyrrole (which has no bond to the surface), bonded to H and 2 C; counted from free pyrrole's N bonded to H and 2 C; its sort is unchecked against measurements", "r²SCAN": -0.47, "HSE06": -0.45, "PBEsol": -0.51}], "agreement": {"margin": 0.1, "all methods": {"on_each_member's_sign": {"agree": 7, "disagree": 0}, "on_each_pair's_order": {"agree": 19, "disagree": 0, "too_close_to_tell": 2}}, "PBEsol against r²SCAN": {"on_each_member's_sign": {"agree": 7, "disagree": 0}, "on_each_pair's_order": {"agree": 19, "disagree": 0, "too_close_to_tell": 2}, "mean_difference": 0.0286, "mean_absolute_difference_as_percent_of_the_mean_size": 9.4, "mean_absolute_difference_in_changes_between_members_as_percent_of_their_mean_size": 23.6}, "RPBE against r²SCAN": {"on_each_member's_sign": {"agree": 4, "disagree": 0}, "on_each_pair's_order": {"agree": 6, "disagree": 0}, "mean_difference": -0.12, "mean_absolute_difference_as_percent_of_the_mean_size": 9.4, "mean_absolute_difference_in_changes_between_members_as_percent_of_their_mean_size": 14.7}, "HSE06 against r²SCAN": {"on_each_member's_sign": {"agree": 3, "disagree": 0}, "on_each_pair's_order": {"agree": 3, "disagree": 0}, "mean_difference": 0.0167, "mean_absolute_difference_as_percent_of_the_mean_size": 2.4, "mean_absolute_difference_in_changes_between_members_as_percent_of_their_mean_size": 5.2}}}, {"quantity": "C 1s binding energy from the Fermi level, in eV", "methods_and_checks": ["Plane-wave PAW DFT in VASP 6.6.1, as the difference of total energies with and without a core hole, corrected on a surface for the hole's periodic images. Each functional takes the same structure, which r²SCAN+rVV10 in our DFT code relaxed, mostly from a learned potential's proposal. Each element's binding energies are tied to one measured line, so the functionals' agreement on their size shows little, and it's their changes between members that test them. The runs have a frozen core, and on our test molecules r²SCAN's 2p shifts of Al, Si, P and S were on average 6 to 7% larger than all-electron PySCF's, by up to 0.6 eV, and some metals' were off by as large a share or more. A small shift whose initial- and final-state parts nearly cancel can be off by a larger one. A member with unlike atoms of an element gives the sort that its note names. Unless the quantity names an element, that atom can be of another element from one member to the next, as the one that binds comes first. Outside metals each face has its own zero, its vacuum level, so a change of binding energy between faces includes that of their potentials, and spectra wouldn't show it as it stands. Members can differ in their site and coverage, and their own records have the known errors."], "members": [{"member": "bare Cu(111)", "note": "1s of C in pyrrole (which has no bond to the surface), bonded to H, N and C; its own record has a doubt; its sort is unchecked against measurements", "r²SCAN": 285.36, "RPBE": 285.3, "PBEsol": 285.32}, {"member": "bare Co(0001)", "note": "1s of C in pyrrole, bonded to H, C and N, and to Co of the surface; its sort is unchecked against measurements", "r²SCAN": 285.28, "RPBE": 285.32, "PBEsol": 285.42}, {"member": "bare Mo(110)", "note": "1s of C in pyrrole, bonded to H, N and C, and to Mo of the surface; its sort is unchecked against measurements", "r²SCAN": 284.75, "RPBE": 284.78, "PBEsol": 284.9}, {"member": "bare W(110)", "note": "1s of C in pyrrole, bonded to H and 2 C, and to 2 W of the surface; its sort is unchecked against measurements", "r²SCAN": 284.31, "RPBE": 284.37, "PBEsol": 284.49}]}, {"quantity": "shift from free pyrrole's C bonded to H, N and C, in eV", "methods_and_checks": ["Plane-wave PAW DFT in VASP 6.6.1, as the difference of total energies with and without a core hole, corrected on a surface for the hole's periodic images. Each functional takes the same structure, which r²SCAN+rVV10 in our DFT code relaxed, mostly from a learned potential's proposal. Each element's binding energies are tied to one measured line, so the functionals' agreement on their size shows little, and it's their changes between members that test them. The runs have a frozen core, and on our test molecules r²SCAN's 2p shifts of Al, Si, P and S were on average 6 to 7% larger than all-electron PySCF's, by up to 0.6 eV, and some metals' were off by as large a share or more. A small shift whose initial- and final-state parts nearly cancel can be off by a larger one. A member with unlike atoms of an element gives the sort that its note names. Unless the quantity names an element, that atom can be of another element from one member to the next, as the one that binds comes first. Outside metals each face has its own zero, its vacuum level, so a change of binding energy between faces includes that of their potentials, and spectra wouldn't show it as it stands. Members can differ in their site and coverage, and their own records have the known errors."], "members": [{"member": "bare Cu(111)", "note": "1s of C in pyrrole (which has no bond to the surface), bonded to H, N and C; counted from free pyrrole's C bonded to H, N and C; its own record has a doubt; its sort is unchecked against measurements", "r²SCAN": -0.55, "RPBE": -0.76, "PBEsol": -0.6}, {"member": "bare Co(0001)", "note": "1s of C in pyrrole, bonded to H, C and N, and to Co of the surface; counted from free pyrrole's C bonded to H, N and C; its sort is unchecked against measurements", "r²SCAN": -0.47, "RPBE": -0.57, "PBEsol": -0.32}, {"member": "bare Mo(110)", "note": "1s of C in pyrrole, bonded to H, N and C, and to Mo of the surface; counted from free pyrrole's C bonded to H, N and C; its sort is unchecked against measurements", "r²SCAN": -1.38, "RPBE": -1.44, "PBEsol": -1.2}, {"member": "bare W(110)", "note": "1s of C in pyrrole, bonded to H, N and C, and to W of the surface; counted from free pyrrole's C bonded to H, N and C; its sort is unchecked against measurements", "r²SCAN": -1.07, "RPBE": -1.17, "PBEsol": -0.99}, {"member": "hydroxylated monoclinic HfO₂(-111), with 2.3 terminal OH and 2.3 bridging OH per nm²", "note": "1s of C in pyrrole, bonded to H, N and C, and to Hf of the surface; counted from free pyrrole's C bonded to H, N and C; its sort is unchecked against measurements", "r²SCAN": -0.6, "HSE06": -0.6, "PBEsol": -0.64}, {"member": "amorphous SiO₂ with 4.1 OH per nm²", "note": "1s of C in pyrrole (which has no bond to the surface), bonded to H, N and C; counted from free pyrrole's C bonded to H, N and C; its sort is unchecked against measurements", "r²SCAN": -0.4, "HSE06": -0.4, "PBEsol": -0.47}, {"member": "α-cristobalite SiO₂(101) with 4.9 single silanols per nm²", "note": "1s of C in pyrrole (which has no bond to the surface), bonded to H, N and C; counted from free pyrrole's C bonded to H, N and C; its sort is unchecked against measurements", "r²SCAN": -0.13, "HSE06": -0.13, "PBEsol": -0.16}], "agreement": {"margin": 0.1, "all methods": {"on_each_member's_sign": {"agree": 7, "disagree": 0}, "on_each_pair's_order": {"agree": 18, "disagree": 0, "too_close_to_tell": 3}}, "PBEsol against r²SCAN": {"on_each_member's_sign": {"agree": 7, "disagree": 0}, "on_each_pair's_order": {"agree": 18, "disagree": 0, "too_close_to_tell": 3}, "mean_difference": 0.0314, "mean_absolute_difference_as_percent_of_the_mean_size": 13.0, "mean_absolute_difference_in_changes_between_members_as_percent_of_their_mean_size": 24.3}, "RPBE against r²SCAN": {"on_each_member's_sign": {"agree": 4, "disagree": 0}, "on_each_pair's_order": {"agree": 5, "disagree": 0, "too_close_to_tell": 1}, "mean_difference": -0.117, "mean_absolute_difference_as_percent_of_the_mean_size": 13.5, "mean_absolute_difference_in_changes_between_members_as_percent_of_their_mean_size": 13.8}, "HSE06 against r²SCAN": {"on_each_member's_sign": {"agree": 3, "disagree": 0}, "on_each_pair's_order": {"agree": 3, "disagree": 0}, "mean_difference": 0.0, "mean_absolute_difference_as_percent_of_the_mean_size": 0.0, "mean_absolute_difference_in_changes_between_members_as_percent_of_their_mean_size": 0.0}}}, {"quantity": "shift from free pyrrole's C bonded to H and 2 C, in eV", "methods_and_checks": ["Plane-wave PAW DFT in VASP 6.6.1, as the difference of total energies with and without a core hole, corrected on a surface for the hole's periodic images. Each functional takes the same structure, which r²SCAN+rVV10 in our DFT code relaxed, mostly from a learned potential's proposal. Each element's binding energies are tied to one measured line, so the functionals' agreement on their size shows little, and it's their changes between members that test them. The runs have a frozen core, and on our test molecules r²SCAN's 2p shifts of Al, Si, P and S were on average 6 to 7% larger than all-electron PySCF's, by up to 0.6 eV, and some metals' were off by as large a share or more. A small shift whose initial- and final-state parts nearly cancel can be off by a larger one. A member with unlike atoms of an element gives the sort that its note names. Unless the quantity names an element, that atom can be of another element from one member to the next, as the one that binds comes first. Outside metals each face has its own zero, its vacuum level, so a change of binding energy between faces includes that of their potentials, and spectra wouldn't show it as it stands. Members can differ in their site and coverage, and their own records have the known errors."], "members": [{"member": "bare Cu(111)", "note": "1s of C in pyrrole (which has no bond to the surface), bonded to H and 2 C; counted from free pyrrole's C bonded to H and 2 C; its own record has a doubt; its sort is unchecked against measurements", "r²SCAN": -0.43, "RPBE": -0.63, "PBEsol": -0.48}, {"member": "bare Co(0001)", "note": "1s of C in pyrrole, bonded to H and 2 C, and to Co of the surface; counted from free pyrrole's C bonded to H and 2 C; its sort is unchecked against measurements", "r²SCAN": -0.48, "RPBE": -0.59, "PBEsol": -0.35}, {"member": "bare Mo(110)", "note": "1s of C in pyrrole, bonded to H and 2 C, and to 2 Mo of the surface; counted from free pyrrole's C bonded to H and 2 C; its sort is unchecked against measurements", "r²SCAN": -1.0, "RPBE": -1.06, "PBEsol": -0.81}, {"member": "bare W(110)", "note": "1s of C in pyrrole, bonded to H and 2 C, and to 2 W of the surface; counted from free pyrrole's C bonded to H and 2 C; its sort is unchecked against measurements", "r²SCAN": -0.66, "RPBE": -0.76, "PBEsol": -0.58}, {"member": "hydroxylated monoclinic HfO₂(-111), with 2.3 terminal OH and 2.3 bridging OH per nm²", "note": "1s of C in pyrrole, bonded to H and 2 C; counted from free pyrrole's C bonded to H and 2 C; its sort is unchecked against measurements", "r²SCAN": -0.52, "HSE06": -0.53, "PBEsol": -0.58}, {"member": "amorphous SiO₂ with 4.1 OH per nm²", "note": "1s of C in pyrrole (which has no bond to the surface), bonded to H and 2 C; counted from free pyrrole's C bonded to H and 2 C; its sort is unchecked against measurements", "r²SCAN": -0.35, "HSE06": -0.36, "PBEsol": -0.41}, {"member": "α-cristobalite SiO₂(101) with 4.9 single silanols per nm²", "note": "1s of C in pyrrole (which has no bond to the surface), bonded to H and 2 C; counted from free pyrrole's C bonded to H and 2 C; its sort is unchecked against measurements", "r²SCAN": 0.0, "HSE06": 0.0, "PBEsol": -0.03}], "agreement": {"margin": 0.1, "all methods": {"on_each_member's_sign": {"agree": 6, "disagree": 0, "too_close_to_tell": 1}, "on_each_pair's_order": {"agree": 14, "disagree": 0, "too_close_to_tell": 7}}, "PBEsol against r²SCAN": {"on_each_member's_sign": {"agree": 6, "disagree": 0, "too_close_to_tell": 1}, "on_each_pair's_order": {"agree": 14, "disagree": 0, "too_close_to_tell": 7}, "mean_difference": 0.0286, "mean_absolute_difference_as_percent_of_the_mean_size": 17.4, "mean_absolute_difference_in_changes_between_members_as_percent_of_their_mean_size": 34.0}, "RPBE against r²SCAN": {"on_each_member's_sign": {"agree": 4, "disagree": 0}, "on_each_pair's_order": {"agree": 5, "disagree": 0, "too_close_to_tell": 1}, "mean_difference": -0.118, "mean_absolute_difference_as_percent_of_the_mean_size": 18.3, "mean_absolute_difference_in_changes_between_members_as_percent_of_their_mean_size": 22.8}, "HSE06 against r²SCAN": {"on_each_member's_sign": {"agree": 2, "disagree": 0, "too_close_to_tell": 1}, "on_each_pair's_order": {"agree": 3, "disagree": 0}, "mean_difference": -0.00667, "mean_absolute_difference_as_percent_of_the_mean_size": 2.3, "mean_absolute_difference_in_changes_between_members_as_percent_of_their_mean_size": 1.9}}}, {"quantity": "shift from the substrate's own line, of a surface atom that the species has changed, in eV", "methods_and_checks": ["Plane-wave PAW DFT in VASP 6.6.1, as the difference of total energies with and without a core hole, corrected on a surface for the hole's periodic images. Each functional takes the same structure, which r²SCAN+rVV10 in our DFT code relaxed, mostly from a learned potential's proposal. Each element's binding energies are tied to one measured line, so the functionals' agreement on their size shows little, and it's their changes between members that test them. The runs have a frozen core, and on our test molecules r²SCAN's 2p shifts of Al, Si, P and S were on average 6 to 7% larger than all-electron PySCF's, by up to 0.6 eV, and some metals' were off by as large a share or more. A small shift whose initial- and final-state parts nearly cancel can be off by a larger one. A member with unlike atoms of an element gives the sort that its note names. Unless the quantity names an element, that atom can be of another element from one member to the next, as the one that binds comes first. Outside metals each face has its own zero, its vacuum level, so a change of binding energy between faces includes that of their potentials, and spectra wouldn't show it as it stands. Members can differ in their site and coverage, and their own records have the known errors."], "members": [{"member": "bare Co(0001)", "note": "2p3/2 of surface Co bonded to 9 Co, and to N of the species; its own record has a doubt; its sort is unchecked against measurements", "r²SCAN": -0.03, "RPBE": -0.12, "PBEsol": -0.12}, {"member": "bare Mo(110)", "note": "3d5/2 of surface Mo bonded to 10 Mo, and to 2 C of the species; the mean of 2 at -0.35 and 1 at 0.09 in r²SCAN; its sort is unchecked against measurements", "r²SCAN": -0.2, "RPBE": -0.21, "PBEsol": -0.21}, {"member": "bare W(110)", "note": "4f7/2 of surface W bonded to 10 W, and to 2 C of the species; the mean of 2 at -0.41 and 1 at 0.11 in r²SCAN; its sort is unchecked against measurements", "r²SCAN": -0.23, "RPBE": -0.22, "PBEsol": -0.22}, {"member": "hydroxylated monoclinic HfO₂(-111), with 2.3 terminal OH and 2.3 bridging OH per nm²", "note": "4f7/2 of surface Hf bonded to 6 O, and to C of the species; its sort is unchecked against measurements", "r²SCAN": 0.17, "HSE06": 0.2, "PBEsol": 0.17}], "agreement": {"margin": 0.1, "all methods": {"on_each_member's_sign": {"agree": 3, "disagree": 0, "too_close_to_tell": 1}, "on_each_pair's_order": {"agree": 3, "disagree": 0, "too_close_to_tell": 3}}, "PBEsol against r²SCAN": {"on_each_member's_sign": {"agree": 3, "disagree": 0, "too_close_to_tell": 1}, "on_each_pair's_order": {"agree": 3, "disagree": 0, "too_close_to_tell": 3}, "mean_difference": -0.0225, "mean_absolute_difference_as_percent_of_the_mean_size": 17.5, "mean_absolute_difference_in_changes_between_members_as_percent_of_their_mean_size": 22.6}, "RPBE against r²SCAN": {"on_each_member's_sign": {"agree": 2, "disagree": 0, "too_close_to_tell": 1}, "on_each_pair's_order": {"agree": 0, "disagree": 0, "too_close_to_tell": 3}, "mean_difference": -0.03, "mean_absolute_difference_as_percent_of_the_mean_size": 23.9, "mean_absolute_difference_in_changes_between_members_as_percent_of_their_mean_size": 50.0}}}, {"quantity": "C 1s binding energy from the clean face's vacuum level, in eV", "methods_and_checks": ["Plane-wave PAW DFT in VASP 6.6.1, as the difference of total energies with and without a core hole, corrected on a surface for the hole's periodic images. Each functional takes the same structure, which r²SCAN+rVV10 in our DFT code relaxed, mostly from a learned potential's proposal. Each element's binding energies are tied to one measured line, so the functionals' agreement on their size shows little, and it's their changes between members that test them. The runs have a frozen core, and on our test molecules r²SCAN's 2p shifts of Al, Si, P and S were on average 6 to 7% larger than all-electron PySCF's, by up to 0.6 eV, and some metals' were off by as large a share or more. A small shift whose initial- and final-state parts nearly cancel can be off by a larger one. A member with unlike atoms of an element gives the sort that its note names. Unless the quantity names an element, that atom can be of another element from one member to the next, as the one that binds comes first. Outside metals each face has its own zero, its vacuum level, so a change of binding energy between faces includes that of their potentials, and spectra wouldn't show it as it stands. Members can differ in their site and coverage, and their own records have the known errors."], "members": [{"member": "hydroxylated monoclinic HfO₂(-111), with 2.3 terminal OH and 2.3 bridging OH per nm²", "note": "1s of C in pyrrole, bonded to H, N and C, and to Hf of the surface; its sort is unchecked against measurements", "r²SCAN": 290.16, "HSE06": 290.21, "PBEsol": 290.2}, {"member": "amorphous SiO₂ with 4.1 OH per nm²", "note": "1s of C in pyrrole (which has no bond to the surface), bonded to H, N and C; its sort is unchecked against measurements", "r²SCAN": 290.36, "HSE06": 290.41, "PBEsol": 290.38}, {"member": "α-cristobalite SiO₂(101) with 4.9 single silanols per nm²", "note": "1s of C in pyrrole (which has no bond to the surface), bonded to H, N and C; its sort is unchecked against measurements", "r²SCAN": 290.63, "HSE06": 290.68, "PBEsol": 290.68}], "agreement": {"margin": 0.1, "all methods": {"on_each_member's_sign": {"agree": 3, "disagree": 0}, "on_each_pair's_order": {"agree": 3, "disagree": 0}}, "HSE06 against r²SCAN": {"on_each_member's_sign": {"agree": 3, "disagree": 0}, "on_each_pair's_order": {"agree": 3, "disagree": 0}, "mean_difference": 0.05, "mean_absolute_difference_as_percent_of_the_mean_size": 0.0, "mean_absolute_difference_in_changes_between_members_as_percent_of_their_mean_size": 0.0}, "PBEsol against r²SCAN": {"on_each_member's_sign": {"agree": 3, "disagree": 0}, "on_each_pair's_order": {"agree": 3, "disagree": 0}, "mean_difference": 0.0367, "mean_absolute_difference_as_percent_of_the_mean_size": 0.0, "mean_absolute_difference_in_changes_between_members_as_percent_of_their_mean_size": 6.4}}}, {"quantity": "N 1s binding energy from the clean face's vacuum level, in eV", "methods_and_checks": ["Plane-wave PAW DFT in VASP 6.6.1, as the difference of total energies with and without a core hole, corrected on a surface for the hole's periodic images. Each functional takes the same structure, which r²SCAN+rVV10 in our DFT code relaxed, mostly from a learned potential's proposal. Each element's binding energies are tied to one measured line, so the functionals' agreement on their size shows little, and it's their changes between members that test them. The runs have a frozen core, and on our test molecules r²SCAN's 2p shifts of Al, Si, P and S were on average 6 to 7% larger than all-electron PySCF's, by up to 0.6 eV, and some metals' were off by as large a share or more. A small shift whose initial- and final-state parts nearly cancel can be off by a larger one. A member with unlike atoms of an element gives the sort that its note names. Unless the quantity names an element, that atom can be of another element from one member to the next, as the one that binds comes first. Outside metals each face has its own zero, its vacuum level, so a change of binding energy between faces includes that of their potentials, and spectra wouldn't show it as it stands. Members can differ in their site and coverage, and their own records have the known errors."], "members": [{"member": "hydroxylated monoclinic HfO₂(-111), with 2.3 terminal OH and 2.3 bridging OH per nm²", "note": "1s of N in pyrrole, bonded to H and 2 C; its sort is unchecked against measurements", "r²SCAN": 405.13, "HSE06": 405.17, "PBEsol": 405.12}, {"member": "amorphous SiO₂ with 4.1 OH per nm²", "note": "1s of N in pyrrole (which has no bond to the surface), bonded to H and 2 C; its sort is unchecked against measurements", "r²SCAN": 405.57, "HSE06": 405.58, "PBEsol": 405.57}, {"member": "α-cristobalite SiO₂(101) with 4.9 single silanols per nm²", "note": "1s of N in pyrrole (which has no bond to the surface), bonded to H and 2 C; its sort is unchecked against measurements", "r²SCAN": 405.7, "HSE06": 405.74, "PBEsol": 405.73}], "agreement": {"margin": 0.1, "all methods": {"on_each_member's_sign": {"agree": 3, "disagree": 0}, "on_each_pair's_order": {"agree": 3, "disagree": 0}}, "HSE06 against r²SCAN": {"on_each_member's_sign": {"agree": 3, "disagree": 0}, "on_each_pair's_order": {"agree": 3, "disagree": 0}, "mean_difference": 0.03, "mean_absolute_difference_as_percent_of_the_mean_size": 0.0, "mean_absolute_difference_in_changes_between_members_as_percent_of_their_mean_size": 5.3}, "PBEsol against r²SCAN": {"on_each_member's_sign": {"agree": 3, "disagree": 0}, "on_each_pair's_order": {"agree": 3, "disagree": 0}, "mean_difference": 0.00667, "mean_absolute_difference_as_percent_of_the_mean_size": 0.0, "mean_absolute_difference_in_changes_between_members_as_percent_of_their_mean_size": 7.0}}}]}